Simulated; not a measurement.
{"formula": "SrWO4", "space_group": "I4_1/a", "property": "point defect", "of": {"defect": "W on Sr's site"}, "method": {"name": "r²SCAN supercell at one k-point, searched from several starting structures in PBEsol, corrected for its size, and set against HSE06's band edges", "program": "VASP 6.6.1, with our DFT code for the band edges and the permittivity, and pydefect 0.10.1 for the correction", "known_error": "This sort of defect wasn't checked systematically, but donors' levels deeper than 0.1 eV were 0.4 eV from measured ones on average, and anion vacancies' 0.6 eV; formation energies were 0.5 eV off for Schottky and Frenkel pairs, nearly all in halides, and a like calculation of neutral oxygen vacancies was 0.8 eV off."}, "notes": ["Charges from +4 to −2 were calculated, in a supercell of 60 atoms whose images lie 10.5 Å apart. There, at one k-point, VASP relaxed 31 defect structures with PBEsol, and then, with r²SCAN, the best at each charge that the defect held. A relaxation stops, often at its first step in the second functional, once it is predicted to gain under 4 meV more in the first or 8 meV in the second, and that gain is counted. One that runs out of steps may have up to 50 meV left. The size correction (after Kumagai and Oba) uses a static permittivity of 7.6 to 9.2 by axis.", "Where W has a partly filled d or f shell, its levels are less sure, since r²SCAN misplaces such a shell.", "The remaining notes are on the crystal's structure and ground state.", "In a wide-gap oxide of Ti, V, Nb, Ta, Mo or W, the gap in r²SCAN is typically 0 to 15% below the measured edge of absorption, by our tests."], "caution": "Some of these results are doubtful; see the notes after them.", "structure": {"origin_choice": 2, "cell": {"a": 5.431, "c": 11.936}, "sites": [["Sr", "4a", 0, 0.25, 0.125], ["W", "4b", 0, 0.25, 0.625], ["O", "16f", 0.1411, 0.015, 0.7076]], "relaxed_in": "r²SCAN", "starting_structure": "a calculated one from the Materials Project"}, "values": {"host_band_gap_eV": 6.05, "growth_for_these_energies": {"favours_the_defect": "most", "chemical_potentials_from_elements_at_0_K_eV": {"W": 0.0, "Sr": -4.73}, "in_equilibrium_with": ["solid WO₂ from the Materials Project"]}, "opposite_growth": {"chemical_potentials_from_elements_at_0_K_eV": {"W": -7.66, "Sr": -5.28}, "in_equilibrium_with": ["O₂ gas at 1000 K and 1 bar", "solid Sr₇W₄O₁₉ from the Materials Project"], "adds_to_formation_energy_eV": 7.1}, "unpaired_electrons": {"+4": 0, "+3": 1, "+2": 2, "+1": 3, "0": 0, "-1": 1, "-2": 0}}, "ground_state": {"method": "r²SCAN", "program": "our DFT code", "energy_above_hull_meV_per_atom": 0, "magnetic_order": "none"}, "notes_on_the_results": {"notes": ["Aligned by the mean electrostatic potential, HSE06's valence-band top lies 0.72 eV below r²SCAN's, and its conduction-band bottom 0.44 eV above r²SCAN's, whose gap is 4.89 eV with the supercell's settings. These values leave out spin–orbit coupling, which narrows the ground state's gap by 0.05 eV. Unless it is said below, a deep level stays put while those edges move, so its depth changes by that edge's shift.", "At a charge of +4, it has 8 O at 1.98 to 2.19 Å, where Sr had 8 O at 2.58 to 2.62 Å. At a charge of +3, with one unpaired electron and 89% of the atoms' spin on one W, it has 8 O at 2.08 to 2.20 Å, where Sr had 8 O at 2.58 to 2.62 Å. At a charge of +2, with two unpaired electrons and 87% of the atoms' spin on one W, it has 8 O at 2.12 to 2.31 Å, where Sr had 8 O at 2.58 to 2.62 Å. At a charge of +1, with three unpaired electrons and 86% of the atoms' spin on one W, it has 6 O at 2.12 to 2.22 Å, where Sr had 8 O at 2.58 to 2.62 Å, and lies 0.4 Å off the site. At a charge of −1, with one unpaired electron and 80% of the atoms' spin on one W, it has 4 O at 1.93 to 2.16 Å, where Sr had 8 O at 2.58 to 2.62 Å, and lies 1.4 Å off the site.", "At a charge of 0 it or the atoms near it can rearrange, but the best such structure that was found misses being stable by 0.18 eV where it comes nearest: it has 4 O at 1.84 to 2.15 Å, where Sr had 8 O at 2.58 to 2.62 Å, and lies 1.3 Å off the site.", "At a charge of +1 the defect can capture a hole from the valence-band top, which frees 3.27 eV. The atoms then move, by 9.7 amu^½ Å in mass-weighted distance, and give 0.77 eV to phonons, so the emission peaks at 2.50 eV. Of that relaxation, 0.35 eV is the correction for the cell's size, mostly for the ions' polarisation beyond it. The motion and its forces are only those within the cell. By the forces that set off that motion, the phonons' mean energy is 81 meV, and so the Huang–Rhys factor is 9.5. That makes the band 0.59 eV wide at half its height in the cold, and 0.61 eV at 300 K. The two states' parabolas cross 2.0 eV up, which is the classical barrier to capture without light. Any error in HSE06's gap passes into these energies. Stiff modes rule the phonons' mean energy, and far softer ones the atoms' motion, so that Huang–Rhys factor can't be trusted. The hole is taken from its band's edge, though by this method it first traps itself in this crystal, by 0.54 eV, which would lower the zero-phonon line by as much. In our tests in GaN, this method's emission peaks were 0.15 to 0.9 eV too low.", "The closed shell at a charge of 0 came out unstable beside a stable open one, from whose structure it wasn't started. So a lower form or spin of it may have been missed, and its energy and levels aren't settled.", "These numbers aren't settled, and are only for information. The charges that came out stable are +4, +3, +2, +1, −1 and −2. With the Fermi level at the valence-band top, the formation energy came out at 4.75 eV at a charge of 0. Counted from the valence-band top, the runs put the level (+1/−1) at 4.42 eV.", "O₂ is taken as no richer than at 1000 K and 1 bar, and all else is at 0 K. With the Fermi level less than 1.90 eV above the valence-band top its energy is below zero, so it would form until it had pushed the Fermi level back.", "The size correction reaches 2.9 eV, so the energy at a charge of +4 and +3 is less sure. By this method, the last electron at a charge of −2 is bound hardly more deeply, if at all, than one that traps itself in the perfect crystal, which gains 0.86 eV with its self-interaction avoided. So it may belong or pass to the host, and that charge may not be stable. Its structure at a charge of −2 isn't described here, and may differ by bonds that are broken or made. Each charge's spin was chosen in PBEsol, at a k-point that splits degenerate levels, so a higher one may be the true one. Places off the site weren't searched at a charge of +4, and so small an ion may lie lower at one. Only the nearest neighbours are listed, so longer bonds may be left out. In such a compound of W, HSE06's gap may be too wide as well as too narrow, and the levels' depths err with it. The edges' error also passes into the formation energies of charged states, and of those with a shallow or localised carrier."]}, "run_times": {"this_property": ["Our DFT code, r²SCAN single point (12 atoms, 75 k-points): 4 s on 4 vCPUs (AMD EPYC).", "Our DFT code, HSE06 single point with band energies (12 atoms, 32 k-points, bands at 1 k-point): 25 s on 16 vCPUs (AMD EPYC).", "Our DFT code, r²SCAN single point with band energies (12 atoms, 128 k-points, bands at 4 k-points): 10 s on 4 vCPUs (Intel Xeon).", "Our DFT code, r²SCAN DFPT Γ-point phonons, permittivity and Born charges with their ground state (12 atoms, 75 k-points): 3.2 min on 16 vCPUs (AMD EPYC).", "pydefect, finite-size charge corrections, 33 runs: 2 to 3 s each on 4 vCPUs (AMD EPYC), summing to 71 s.", "Its runs, timed or not, include those on the perfect crystal, and any on an element, but not those behind its hull of competing phases."]}}